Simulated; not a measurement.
{"formula": "KTlMoCl6", "space_group": "P-31c", "property": "electric field gradients and quadrupole couplings", "method": {"name": "r²SCAN+U+rVV10 (U = 2.7 eV on Mo)", "program": "dft", "known_error": "In our tests on 74 crystals, none a known magnet or with a U, 83 quadrupole couplings lay typically 10% from the measured ones, but small ones can be far off, and in four salts with nearly degenerate d orbitals Fe's Mössbauer splittings were mostly 1.6 to 3 times too large."}, "notes": ["The gradients are for atoms at rest. Vzz is the tensor's principal value of largest size. A coupling is the size of eQVzz/h, for the isotope's tabulated quadrupole moment Q (Stone, IAEA, INDC(NDS)-0833, 2021).", "Spin–orbit coupling is left out, which can move the gradients at and beside Tl. In our tests it moved some heavy elements' by next to nothing, and Bi's in Bi₂Se₃ by over half.", "We haven't compared a gradient at Tl with measurement, so the known error doesn't cover it.", "The gradients are those of the magnetic state, whose order, uneven filling of the orbitals or slight distortion can give a site a gradient or an asymmetry that the structure's symmetry forbids. Where it makes a site's atoms differ, the largest is given. An NQR line leaves out the hyperfine field of that order, which would split it.", "The remaining notes are on the crystal's structure and ground state.", "r²SCAN+U+rVV10 can choose the wrong magnetic order, or give one to a crystal that really has none."], "caution": "The crystal's structure or ground state is in some doubt; see the notes after the results.", "structure": {"cell": {"a": 7.46, "c": 11.398}, "sites": [["K", "2c", "1/3", "2/3", 0.25], ["Tl", "2b", 0, 0, 0], ["Mo", "2d", "2/3", "1/3", 0.25], ["Cl", "12i", 0.0696, 0.4049, 0.6283]], "relaxed_in": "r²SCAN+U+rVV10 (U = 2.7 eV on Mo)", "starting_structure": "a calculated one from the Alexandria database"}, "values": {"sites": {"K": {"Vzz_1e21_V_per_m2": 1.16, "asymmetry": 0.0, "isotope": "39K", "quadrupole_coupling_size_MHz": 1.7, "highest_NQR_line_MHz": 0.849}, "Tl": {"Vzz_1e21_V_per_m2": 4.77, "asymmetry": 0.0}, "Mo": {"Vzz_1e21_V_per_m2": 15.7, "asymmetry": 0.0, "isotope": "95Mo", "quadrupole_coupling_size_MHz": 8.34, "highest_NQR_line_MHz": 2.5}, "Cl": {"Vzz_1e21_V_per_m2": 12.5, "asymmetry": 0.24, "Vzz_axis": "towards a neighbouring Mo", "isotope": "35Cl", "quadrupole_coupling_size_MHz": 24.7, "highest_NQR_line_MHz": 12.5}}}, "ground_state": {"method": "r²SCAN+U+rVV10", "program": "dft", "energy_above_hull_meV_per_atom": 87, "magnetic_order": "antiferromagnetic", "kind_of_order_is_decided_in_this_method": false}, "notes_on_the_results": {"notes": ["By Löwdin's projections, Cl's p orbital along the axis of Vzz holds 1.67 electrons, and the two across it 1.89 each on average. These counts move charge from anions to cations, so they compare only between sites with like neighbours, and to about 0.03 electron. In our tests such counts followed large changes of a gradient, but not always those of about 10%.", "The remaining notes are on the crystal's structure and ground state.", "The magnetic order is undecided, since the lowest states are too close to rank with confidence. The spins lie 7.1 Å or more apart and hardly couple, so they would be paramagnetic at all but the lowest temperatures.", "The gap depends on the order: in r²SCAN+U+rVV10 and on the same k-points, another state, with a net moment of 2.0 μB per formula unit, has a gap that is 0.28 eV narrower.", "The electrons with a U may settle in several states, and this is the lowest that a search found in this cell.", "The gap in r²SCAN+U+rVV10 may be too narrow, but a U on Mo or W can also open a gap in a crystal that is really a metal."]}, "run_times": {"this_property": ["r²SCAN+U+rVV10 single point with electric field gradients (18 atoms, 81 k-points, spin-polarised): 38 s on 16 vCPUs (Intel Xeon).", "r²SCAN+U+rVV10 single point (18 atoms, 81 k-points, spin-polarised): 66 s on 16 vCPUs (Intel Xeon).", "Together these used 28 vCPU-minutes."]}}